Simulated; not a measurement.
{"formula": "NbCu2Zn", "space_group": "P4/mmm", "property": "orbital make-up of the electronic states", "method": {"name": "r²SCAN, with Löwdin's projections of the states", "program": "our DFT code", "known_error": "In our tests on 61 crystals, our DFT code and VASP agreed within 0.05 eV on a centre and 1 point on a share nine times in ten, but another choice of orbitals often changes a share by 10 to 60% of itself, and typically moves a centre by 0.1 eV, or by 0.3 for an early metal's d and 0.7 for a metal's p."}, "notes": ["Our DFT code projects the states on free atoms' orbitals, made orthogonal by Löwdin's method, and our own script averages over energy, so counts and shares are approximate.", "A shell's centre is the mean energy of the middle 80% of its filled states, over all its element's atoms, and its marks are the means around their 10% and 90% points. Its count includes its share of the bonds, so a formally empty shell has one too.", "In our tests against measurement (in arXiv:1505.05245 and arXiv:2007.11150), r²SCAN put the d states of Zn and Cd 1.6 to 3.2 eV too high.", "Energies are from the Fermi level, and states are counted down to −12 eV, or −17 for Nb 4d and Zn 3d. A shell may have gaps between its marks, so its centre is a mean and needn't be a level. Weight in a distant band can pull a mark far out, and the centre too.", "Densities of states are of both spins, and are converged to about 5%, except beside narrow peaks and in dips. Those at the Fermi level are averaged over about 0.1 eV, so beside a steep edge they take in its tail.", "The rest of the states lies in shells that aren't named, such as most elements' outer s, or in no orbital, as between the atoms. Most metals' empty p shells aren't projected on, so their neighbours' counts and shares take in part of that weight."], "values": {"filled_shells": {"Nb 4d": {"electrons_per_atom": 4.5, "centre_eV": -2.19, "lower_mark_eV": -4.5, "upper_mark_eV": -0.3}, "Cu 3d": {"electrons_per_atom": 9.7, "centre_eV": -3.36, "lower_mark_eV": -4.3, "upper_mark_eV": -2.3}, "Zn 3d": {"electrons_per_atom": 10.0, "centre_eV": -7.67, "lower_mark_eV": -8.1, "upper_mark_eV": -7.0}}, "states_at_the_fermi_level_per_eV_per_atom": 0.6, "mean_states_per_eV_per_atom_in_ranges_from_the_fermi_level": {"−1.5 to 0 eV": 0.58, "−0.3 to 0 eV": 0.61, "0 to 0.3 eV": 0.59, "0 to 1.5 eV": 0.37}, "shares_at_the_fermi_level_percent": {"Nb 4d": 52, "Cu 3d": 13, "the rest": 35}, "states_at_the_fermi_level_per_eV_per_atom_of_its_element": {"Nb 4d": 1.25, "Cu 3d": 0.16, "Zn 3d": 0.009}}, "structure": {"cell": {"a": 2.737, "c": 7.27}, "sites": [["Nb", "1a", 0, 0, 0], ["Cu", "2h", 0.5, 0.5, 0.2731], ["Zn", "1b", 0, 0, 0.5]], "relaxed_in": "r²SCAN", "starting_structure": "a calculated one from the Alexandria database"}, "ground_state": {"method": "r²SCAN", "program": "our DFT code", "energy_above_hull_meV_per_atom": 69, "magnetic_order": "none"}, "notes_on_the_results": {"notes": ["Within 1.5 eV of the Fermi level the density of states, per eV and atom and averaged over about 0.1 eV, is highest (0.70) at −1.40 eV. Within 1.5 eV of the Fermi level it is lowest (0.27) at +1.40 eV."]}, "run_times": {"this_property": ["Our DFT code, r²SCAN single point with density of states (4 atoms, 845 k-points, 5,184-point k-mesh for the density of states): 18 s on 4 vCPUs (AMD EPYC)."]}}